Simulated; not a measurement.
{"formula": "PbSn2Br6", "space_group": "R-3m", "property": "refractive index and optical absorption", "method": {"name": "r²SCAN+rVV10 by independent particles, moved to HSE06's gap, without excitons, local fields, phonons or spin–orbit coupling", "program": "dft", "known_error": "In our tests on 54 crystals with direct gaps over 1.2 eV, it missed the refractive index measured below the gap by 3% on average, while Abbe numbers were about a quarter too high, and absorption near the edge was often only half the measured."}, "notes": ["Local fields would lower the index and the absorption most for light polarised perpendicular to its layers. In our tests on four layered semiconductors, that index less the one within the layers was 0.2 to 0.6 too high, so a large birefringence may be half the real one, and a small one many times too small or of the wrong sign. If p, d or f levels of Pb form a band edge, spin–orbit coupling mixes them, which can brighten a weak or forbidden transition, though not one that parity forbids, and can shrink the spread between polarisations.", "The onsets share the error of HSE06's gap. In our tests on ten halides of Tl or Pb, HSE06 without spin–orbit coupling missed the measured gap by 0.3 eV on average, either way.", "In our tests on five halides of Tl or Pb, HSE06's gap with the coupling was 0.4 to 1.0 eV narrower than the measured one.", "Coordinates of k are in the reciprocal axes of the conventional cell.", "The remaining notes are on the crystal's structure and ground state.", "Without spin–orbit coupling, the gap in r²SCAN+rVV10 of a halide of Tl or Pb is typically about 10% too narrow.", "With spin–orbit coupling a gap in r²SCAN+rVV10 is usually too narrow, so it needn't be nearer the real one than the gap without."], "caution": "Some of these results are doubtful; see the notes after them.", "values": {"refractive_index_at_long_wavelengths": 2.27, "electronic_permittivity": 5.17, "refractive_index_at_589_nm": 2.41, "refractive_index_at_589_nm_by_polarisation": {"across c": 2.44, "along c": 2.35}, "birefringence_at_long_wavelengths": 0.08, "birefringence_at_589_nm": 0.087, "abbe_number": 12, "onset_of_direct_absorption_at_1_per_μm_eV": 3.09, "onset_above_band_gap_eV": 0.38, "onset_of_direct_absorption_at_10_per_μm_eV": 3.56, "direct_absorption_at_589_nm_per_μm": 0, "efficiency_of_an_ideal_solar_cell_0.5_μm_thick_by_direct_absorption_percent": 3.8}, "structure": {"cell": {"a": 4.338, "c": 56.693}, "sites": [["Pb", "3a", 0, 0, 0], ["Sn", "6c", 0, 0, 0.4448], ["Br", "6c", 0, 0, 0.0824], ["Br", "6c", 0, 0, 0.1928], ["Br", "6c", 0, 0, 0.3032]], "relaxed_in": "r²SCAN+rVV10", "starting_structure": "a calculated one from the Open Quantum Materials Database"}, "ground_state": {"method": "r²SCAN+rVV10", "program": "dft", "energy_above_hull_meV_per_atom": 49, "magnetic_order": "none"}, "notes_on_the_results": {"notes": ["Every transition is moved up by 0.49 eV, which makes the least direct gap 2.88 eV, as in HSE06. The band gap in HSE06 is 2.70 eV, and without phonons nothing is absorbed between the two.", "The transition across r²SCAN+rVV10's least direct gap, at the zone-boundary point k = (0, 0, 1.5), is weak: its Kane energy 2|p|²/m is 0.72 eV, as a mean over polarisations (0.00 across c and 2.2 along c). The first transition at that point whose mean Kane energy is 1 eV or more lies 1.51 eV higher.", "Some polarisation reaches 1 per μm at 2.91 eV, and at 3.42 eV all of them do, a spread of 0.51 eV. By axis, it is first reached at 3.42 eV across c and 2.91 eV along c.", "Up to 10 eV, the mean ε₂, smoothed by 0.1 eV, has peaks of 12 at 5.3 eV and 1.4 at 8.6 eV.", "Sunlight (AM1.5G) offers 4.0 mA/cm² above the band gap of 2.70 eV, of which a film 500 nm thick on a mirror, with no reflection at its front, absorbs 1.7 by direct transitions. With only the radiative loss of a perfect absorber with that gap, a film's efficiency would be 3.8%.", "Spin–orbit coupling, which is left out, narrows the least direct gap by 0.25 eV, and may move the onsets by as much. The Abbe number would be lower, with the edge so near to blue light."]}, "run_times": {"this_property": ["HSE06 single point with band energies (9 atoms, 49 k-points, bands at 5 k-points): 28 s on 16 vCPUs (Intel Xeon).", "r²SCAN+rVV10 single point with independent-particle optics (9 atoms, 64 k-points, 96 bands, k·p interpolation between the k-points): 47 s on 4 vCPUs (Intel Xeon).", "r²SCAN+rVV10 single point with independent-particle optics (9 atoms, 64 k-points, 1 k-point for the optics, 19 empty bands): 32 s on 4 vCPUs (Intel Xeon).", "Together these used 13 vCPU-minutes."]}}